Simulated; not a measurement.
{"formula": "Pd7InBi2Te2", "space_group": "I4/mmm", "property": "orbital make-up of the electronic states", "method": {"name": "r²SCAN, with Löwdin's projections of the states", "program": "our DFT code", "known_error": "In our tests on 61 crystals, our DFT code and VASP agreed within 0.05 eV on a centre and 1 point on a share nine times in ten, but another choice of orbitals often changes a share by 10 to 60% of itself, and typically moves a centre by 0.1 eV, or by 0.3 for an early metal's d and 0.7 for a metal's p."}, "notes": ["Our DFT code projects the states on free atoms' orbitals, made orthogonal by Löwdin's method, and our own script averages over energy, so counts and shares are approximate.", "A shell's centre is the mean energy of the middle 80% of its filled states, over all its element's atoms, and its marks are the means around their 10% and 90% points. Its count includes its share of the bonds, so a formally empty shell has one too.", "Energies are from the Fermi level, and states are counted down to −12 eV, or −17 for In 5s, In 5p, Bi 6s, Bi 6p, Te 5s and Te 5p. A shell may have gaps between its marks, so its centre is a mean and needn't be a level. Weight in a distant band can pull a mark far out, and the centre too.", "Densities of states are of both spins, and are converged to about 5%, except beside narrow peaks and in dips. Those at the Fermi level are averaged over about 0.1 eV, so beside a steep edge they take in its tail.", "The rest of the states lies in shells that aren't named, such as most elements' outer s, or in no orbital, as between the atoms. Most metals' empty p shells aren't projected on, so their neighbours' counts and shares take in part of that weight.", "These states are calculated without spin–orbit coupling, which would split Bi 6p, In 5p and Te 5p."], "values": {"filled_shells": {"Pd 4d": {"electrons_per_atom": 9.3, "centre_eV": -2.99, "lower_mark_eV": -4.7, "upper_mark_eV": -1.4}, "In 5s": {"electrons_per_atom": 1.2, "centre_eV": -6.04, "lower_mark_eV": -7.9, "upper_mark_eV": -0.7}, "In 5p": {"electrons_per_atom": 2.0, "centre_eV": -3.73, "lower_mark_eV": -5.7, "upper_mark_eV": -1.0}, "Bi 6s": {"electrons_per_atom": 1.8, "centre_eV": -11.25, "lower_mark_eV": -11.9, "upper_mark_eV": -6.1}, "Bi 6p": {"electrons_per_atom": 3.1, "centre_eV": -3.03, "lower_mark_eV": -5.2, "upper_mark_eV": -0.7}, "Te 5s": {"electrons_per_atom": 1.8, "centre_eV": -11.62, "lower_mark_eV": -12.5, "upper_mark_eV": -6.5}, "Te 5p": {"electrons_per_atom": 4.1, "centre_eV": -3.41, "lower_mark_eV": -5.5, "upper_mark_eV": -0.7}}, "states_at_the_fermi_level_per_eV_per_atom": 0.35, "mean_states_per_eV_per_atom_in_ranges_from_the_fermi_level": {"−1.5 to 0 eV": 0.67, "−0.3 to 0 eV": 0.36, "0 to 0.3 eV": 0.41, "0 to 1.5 eV": 0.43}, "shares_at_the_fermi_level_percent": {"Pd 4d": 33, "Te 5p": 27, "Bi 6p": 22, "In 5p": 4, "In 5s": 2, "Te 5s": 1, "Bi 6s": 1, "the rest": 9}, "states_at_the_fermi_level_per_eV_per_atom_of_its_element": {"Pd 4d": 0.2, "In 5s": 0.081, "In 5p": 0.17, "Bi 6s": 0.027, "Bi 6p": 0.47, "Te 5s": 0.03, "Te 5p": 0.58}}, "structure": {"cell": {"a": 3.988, "c": 32.007}, "sites": [["Pd", "2a", 0, 0, 0], ["Pd", "4e", 0, 0, 0.2054], ["Pd", "8g", 0, 0.5, 0.0628], ["In", "2b", 0, 0, 0.5], ["Bi", "4e", 0, 0, 0.1203], ["Te", "4e", 0, 0, 0.2892]], "relaxed_in": "r²SCAN", "starting_structure": "a calculated one from the Alexandria database"}, "ground_state": {"method": "r²SCAN", "program": "our DFT code", "energy_above_hull_meV_per_atom": 64, "magnetic_order": "none"}, "notes_on_the_results": {"notes": ["Within 1.5 eV of the Fermi level the density of states, per eV and atom and averaged over about 0.1 eV, is highest (1.20) at the lower end of that range. Within 1.5 eV of the Fermi level it is lowest (0.30) at the upper end of that range."]}, "run_times": {"this_property": ["Our DFT code, r²SCAN single point with density of states (12 atoms, 9×9×9 k-mesh, 17×17×17 k-mesh for the density of states): 57 s on 16 vCPUs (AMD EPYC)."]}}